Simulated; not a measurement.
{"formula": "CuP2O6", "space_group": "C2/c", "property": "orbital make-up of the electronic states", "method": {"name": "r²SCAN+U (U = 3 eV on Cu), with Löwdin's projections of the states", "program": "our DFT code", "known_error": "In our tests on eleven compounds of Cr to Ni, VASP's U, which acts on other orbitals than our DFT code's, gave the d states 1 to 9 points more of the valence edge, in one made the lowest empty state another band's, and moved the d states' centre up by up to 0.4 eV and the anion's p down by up to 0.6 in the five where those were compared, while another choice of orbitals often changes a share by 10 to 60% of itself."}, "notes": ["Our DFT code projects the states on free atoms' orbitals, made orthogonal by Löwdin's method, and our own script averages over energy, so counts and shares are approximate.", "A shell's centre is the mean energy of the middle 80% of its filled states, over all its element's atoms, and its marks are the means around their 10% and 90% points. Its count includes its share of the bonds, so a formally empty shell has one too.", "Energies are from the valence-band top, and states are counted down to −12 eV. A shell may have gaps between its marks, so its centre is a mean and needn't be a level. Weight in a distant band can pull a mark far out, and the centre too.", "The U lowers the filled states of the shell that it acts on and raises the empty ones, so these figures depend on its size.", "The shares of the highest filled and the lowest empty state are means over any states that are degenerate with them. Those within 0.3 eV can differ, since a flatter band nearby can outweigh that state.", "The rest of the states lies in shells that aren't named, such as most elements' outer s, or in no orbital, as between the atoms. Most metals' empty p shells aren't projected on, so their neighbours' counts and shares take in part of that weight.", "The remaining notes are on the crystal's structure and ground state.", "A crystal with this formula and space group has been made, but this one began from another, predicted structure, and needn't have the same arrangement of atoms.", "In our tests on ten oxides and oxychlorides of divalent Cu, the gap in r²SCAN with a U missed measured ones by 0.4 eV on average, and was from 1.0 too narrow to 0.4 too wide.", "r²SCAN+U can choose the wrong magnetic order, or give one to a crystal that really has none."], "caution": "Some of these results are doubtful; see the notes after them.", "structure": {"cell": {"a": 9.913, "b": 8.856, "c": 4.957, "beta": 110.64}, "sites": [["Cu", "4e", 0, 0.1107, 0.25], ["P", "8f", 0.2143, 0.407, 0.2423], ["O", "8f", 0.1231, 0.08, 0.6462], ["O", "8f", 0.1483, 0.2556, 0.1827], ["O", "8f", 0.1527, 0.4928, 0.4584]], "relaxed_in": "r²SCAN+U (U = 3 eV on Cu)", "starting_structure": "a calculated one from the Materials Project"}, "values": {"filled_shells": {"Cu 3d": {"electrons_per_atom": 9.1, "centre_eV": -3.25, "lower_mark_eV": -5.7, "upper_mark_eV": -1.1}, "P 3p": {"electrons_per_atom": 1.1, "centre_eV": -6.29, "lower_mark_eV": -10.3, "upper_mark_eV": -2.1}, "O 2p": {"electrons_per_atom": 5.0, "centre_eV": -3.57, "lower_mark_eV": -7.8, "upper_mark_eV": -1.0}}, "shares_within_0.3_eV_of_the_valence_band_top_percent": {"O 2p": 58, "Cu 3d": 38, "P 3p": 1, "the rest": 4}, "shares_within_0.3_eV_of_the_conduction_band_bottom_percent": {"Cu 3d": 77, "O 2p": 16, "P 3p": 1, "the rest": 6}, "shares_of_the_highest_filled_state_percent": {"O 2p": 57, "Cu 3d": 39, "P 3p": 1, "the rest": 3}, "shares_of_the_lowest_empty_state_percent": {"Cu 3d": 77, "O 2p": 14, "P 3p": 2, "the rest": 7}}, "ground_state": {"method": "r²SCAN+U", "program": "our DFT code", "energy_above_hull_meV_per_atom": 10, "magnetic_order": "antiferromagnetic"}, "notes_on_the_results": {"notes": ["What a shell has below the lowest energy that is counted, as in the 2s bands of N, O and F, is left out, so its count can be short. That limit may run through a band here, so the marks and centres of P 3p may depend on it.", "The remaining notes are on the crystal's structure and ground state.", "The crystal lies 10 meV per atom above another structure of this formula, a measured one (COD 1007060) in space group C2/c too but with its atoms arranged differently.", "The electrons with a U may settle in several states, and this is the lowest that a search found in this cell."]}, "run_times": {"this_property": ["Our DFT code, r²SCAN+U single point with density of states (18 atoms, 96 k-points, 972-point k-mesh for the density of states, spin-polarised): 1.9 min on 16 vCPUs (AMD EPYC)."]}}